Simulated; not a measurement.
{"formula": "AlCrO3", "space_group": "R-3", "property": "lattice thermal conductivity", "of": {"temperature_K": 300}, "method": {"name": "the phonons' Boltzmann equation with three-phonon, four-phonon and isotope scattering but none by spins, and wave-like tunnelling between branches, on forces from r²SCAN+U", "program": "The DFT code, phono3py 4.13 and FourPhonon 1.3, with our own scripts for the force constants", "known_error": "In our test of r²SCAN near 300 K on 44 crystals that are bonded in three dimensions, it lay typically 13% above single crystals' measured values and 50% above polycrystals', and one in ten was off by a factor of 2. None of those was a metal or a magnet, or held hydrogen."}, "notes": ["The conductivity is a mean over directions, for the perfect lattice as it is at 0 K, whether or not that survives to this temperature.", "The force constants were fitted to the forces in 70 randomly displaced supercells, with Born charges found by perturbation theory with PBEsol+U, on the crystal as relaxed in that, with a U of 2.8 eV on Cr.", "The forces are those of the antiferromagnetic state that was calculated, at 0 K. Heat that the spins carry is left out, and so is their scattering of phonons. That scattering would lower the lattice's part, above all where the spins are disordered. In our test at 300 K, MnF₂, MnO and MnTe, and NiO and Fe₂O₃ with a U, came out at 0.7 to 1.4 times their measured conductivities, but Cr₂O₃ at 3.4 times.", "The strongest bonds set the cubic forces' share, which says little of a loosely held atom.", "The carriers' medians are weighted by the heat that each mode carries, and that of the free path needn't be the product of the other two. These medians follow whichever modes still carry the heat, so more scattering can raise them.", "Branches are counted from the lowest at each wavevector.", "The phonons' mesh has 1,089 wavevectors, and a listed mode's share of the heat is that of all its equivalent wavevectors together. The modes nearest Γ also stand for the longer waves that the mesh misses, so their shares, and those of the lowest frequencies, depend on the mesh.", "Tunnelling between branches is in the conductivity, and is left out of the shares of the heat and of the medians.", "The grains' walls are taken to scatter every phonon.", "The crystal is taken as perfectly ordered, and any mixing of its elements on one kind of site, as in a solid solution, would usually lower the conductivity, and greatly if their masses differ widely.", "The heat capacity and the diffusivity too are the vibrations' alone.", "Wavevectors q are in the reciprocal axes of the conventional cell.", "The remaining notes are on the crystal's structure and ground state.", "In our tests on oxides, the gap in r²SCAN with a U missed measured ones by 0.5 eV on average, and was about as often too wide as too narrow.", "r²SCAN+U can choose the wrong magnetic order, or give one to a crystal that really has none."], "values": {"conductivity_W_per_m_K": 33, "conductivity_by_axis_W_per_m_K": {"a": 32, "b": 32, "c": 34}, "isotopically_pure_conductivity_W_per_m_K": 33, "conductivity_in_100_nm_grains_W_per_m_K": 17, "frequency_below_which_heat_is_carried_in_100_nm_grains_cm-1": {"50%": 174, "90%": 373}, "percent_of_heat_by_the_lowest_three_branches_in_100_nm_grains": 73, "lattice_thermal_diffusivity_mm2_per_s": 11, "isochoric_heat_capacity_MJ_per_m3_K": 3.05, "heat_carriers": {"median_free_path_nm": 77, "median_speed_km_per_s": 5.2, "median_lifetime_ps": 13, "percent_of_heat_capacity_that_carries_half_the_heat": 1.1}, "frequency_below_which_heat_is_carried_cm-1": {"50%": 124, "90%": 304}, "percent_of_heat_by_frequency_cm-1": {"0 to 50": 7, "50 to 100": 31, "100 to 150": 22, "150 to 200": 19, "200 to 250": 7, "250 to 300": 4, "300 to 350": 4, "350 to 400": 2, "over 400": 4}, "percent_of_heat_by_branch": {"1": 25, "2": 31, "3": 28, "4": 2, "5": 2, "6": 2, "7 to 30": 10}, "modes_that_carry_the_most_heat": [{"branch": 3, "at": "q = (1/11, 0, 0)", "equivalent_wavevectors": 6, "frequency_cm-1": 69, "speed_km_per_s": 9.4, "lifetime_ps": 60, "percent_of_heat": 6.8}, {"branch": 3, "at": "q = (0, 0, 1/3)", "equivalent_wavevectors": 2, "frequency_cm-1": 79, "speed_km_per_s": 9.4, "lifetime_ps": 82, "percent_of_heat": 4.1}, {"branch": 2, "at": "q = (1/11, 0, 0)", "equivalent_wavevectors": 6, "frequency_cm-1": 45, "speed_km_per_s": 6.2, "lifetime_ps": 80, "percent_of_heat": 3.8}, {"branch": 2, "at": "q = (0, 1/11, 1/3)", "equivalent_wavevectors": 6, "frequency_cm-1": 63, "speed_km_per_s": 6.0, "lifetime_ps": 78, "percent_of_heat": 3.5}, {"branch": 3, "at": "q = (1/11, 0, 1/3)", "equivalent_wavevectors": 6, "frequency_cm-1": 106, "speed_km_per_s": 9.4, "lifetime_ps": 18, "percent_of_heat": 2.0}, {"branch": 1, "at": "q = (0, 1/11, 1/3)", "equivalent_wavevectors": 6, "frequency_cm-1": 57, "speed_km_per_s": 5.2, "lifetime_ps": 55, "percent_of_heat": 1.9}, {"branch": 1, "at": "q = (1/11, 0, 0)", "equivalent_wavevectors": 6, "frequency_cm-1": 35, "speed_km_per_s": 4.9, "lifetime_ps": 58, "percent_of_heat": 1.7}, {"branch": 2, "at": "q = (1/11, 0, 1/3)", "equivalent_wavevectors": 6, "frequency_cm-1": 63, "speed_km_per_s": 6.0, "lifetime_ps": 36, "percent_of_heat": 1.6}], "heat_capacity_weighted_anharmonic_linewidth_percent_of_frequency": 0.64, "cubic_forces_at_classical_thermal_displacements_percent_of_harmonic": 12, "four_phonon_percent_of_heat_carrying_phonons_scattering": 2, "tunnelling_percent_of_conductivity": 1}, "structure": {"cell": {"a": 4.856, "c": 13.397}, "sites": [["Cr", "6c", 0, 0, 0.1521], ["Al", "6c", 0, 0, 0.351], ["O", "18f", 0.0102, 0.3104, 0.2533]], "relaxed_in": "r²SCAN+U (U = 1 eV on Cr)", "starting_structure": "a guess, made by putting other elements into a known structure and scaling its cell"}, "ground_state": {"method": "r²SCAN+U", "program": "dft", "energy_above_hull_meV_per_atom": 12, "magnetic_order": "antiferromagnetic"}, "notes_on_the_results": {"notes": ["The conductivity would be 2% higher without four-phonon scattering, and unchanged in the relaxation-time approximation.", "Our own correction for the longest sound waves, which phono3py's mesh samples poorly, gives 13% of the conductivity.", "By the fitted force constants, the lowest optical mode at Γ is 278 cm⁻¹, moving the atoms mostly along c, with 76% of its kinetic energy on Cr and 20% on Al; and the lowest mode of the waves that double the cell, at q = (0, 0, 3/2), is 180 cm⁻¹, moving the atoms mostly perpendicular to c, with 70% of its kinetic energy on Cr and 27% on O. A mode can be low because its atoms are heavy, so these shares needn't show which atom is held most loosely.", "A separate calculation of its harmonic spectrum, by frozen waves, found no imaginary mode at its own wavevectors."]}, "run_times": {"this_property": ["Drawing of randomly displaced supercells: 2 s on 4 vCPUs (AMD EPYC).", "r²SCAN+U single point, 74 runs (spin-polarised): from 11 s (60 atoms, 6 k-points) to 55 s (100 atoms, 6 k-points) on 16 vCPUs, summing to 30 min.", "PBEsol+U single point (20 atoms, 50 k-points, spin-polarised): 7 s on 4 vCPUs (AMD EPYC).", "PBEsol+U single point (20 atoms, 256 k-points, spin-polarised): 9 s on 16 vCPUs (AMD EPYC).", "PBEsol+U relaxation (20 atoms, 50 k-points, spin-polarised, 4 steps): 8 s on 16 vCPUs (AMD EPYC).", "PBEsol+U single point with band energies, 3 runs (20 atoms, 256 k-points, spin-polarised): from 11 s (bands at 69 k-points) to 13 s (bands at 80 k-points) on 16 vCPUs (AMD EPYC), summing to 35 s.", "PBEsol+U DFPT permittivity and Born charges with their ground state (20 atoms, 50 k-points, further k-points of its own for the field's response, spin-polarised): 16 s on 16 vCPUs (AMD EPYC).", "phono3py and FourPhonon, phonon Boltzmann transport with three-phonon scattering and randomly sampled four-phonon processes, after a fit of force constants to given forces (10 atoms, 1,089 three-phonon q-points): 5.0 min on 16 vCPUs (AMD EPYC).", "Together these used 9.6 vCPU-hours."]}}